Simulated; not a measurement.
{"formula": "AgIBr", "space_group": "P-1", "property": "Bader charges", "method": {"name": "r²SCAN+rVV10, with Bader's analysis of the density", "program": "our DFT code", "known_error": "In our tests on over 100 crystals, our DFT code's and VASP's mean charges of an element differed by 0.01 e in the median, and by about 0.3 e at most, in perchlorates, where our DFT code's match a calculation with all the electrons."}, "notes": ["A Bader charge is not an oxidation state: in a salt it's usually smaller, and in an alloy it also counts how the atoms share the space.", "Our own script averages the atoms' charges, and gives any maximum of the density on a bond between two like atoms of a non-metal or metalloid to those atoms.", "The values leave out spin–orbit coupling."], "caution": "The crystal's structure or ground state is in some doubt; see the notes after the results.", "structure": {"cell": {"a": 4.177, "b": 5.679, "c": 8.821, "alpha": 113.54, "beta": 99.59, "gamma": 100.65}, "sites": [["Ag", "2i", 0.2438, 0.2283, 0.4092], ["I", "2i", 0.4061, 0.8905, 0.1069], ["Br", "2i", 0.1344, 0.6603, 0.3577]], "relaxed_in": "r²SCAN+rVV10", "starting_structure": "a calculated one from the Open Quantum Materials Database"}, "values": {"mean_charges_e": {"Ag": 0.48, "I": 0.01, "Br": -0.49}, "mean_basin_volumes_Å3": {"Ag": 20.1, "I": 39.8, "Br": 30.9}}, "ground_state": {"method": "r²SCAN+rVV10", "program": "our DFT code", "energy_above_hull_meV_per_atom": 35, "magnetic_order": "none"}, "notes_on_the_results": {"notes": ["The remaining notes are on the crystal's structure and ground state.", "The crystal's relaxation moved far from the starting structure.", "The crystal's strongest bonds, judged by their lengths, formed layers before its relaxation, and now form a three-dimensional network.", "At its size, the gap in r²SCAN+rVV10 is typically 20 to 40% too narrow, by our tests, and can be under half the real one."]}, "run_times": {"this_property": ["Our DFT code, r²SCAN+rVV10 single point with Bader charges (6 atoms, 216 k-points): 5 s on 16 vCPUs (AMD EPYC)."]}}